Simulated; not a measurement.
{"formula": "Zn3MnO4", "space_group": "Pmn2_1", "property": "Bader charges", "method": {"name": "r²SCAN+U (U = 1.7 eV on Mn), with Bader's analysis of the density", "program": "our DFT code", "known_error": "In our tests on over 100 crystals, our DFT code's and VASP's mean charges of an element differed by 0.01 e in the median, and by about 0.3 e at most, in perchlorates, where our DFT code's match a calculation with all the electrons."}, "notes": ["A Bader charge is not an oxidation state: in a salt it's usually smaller, and in an alloy it also counts how the atoms share the space.", "Our own script averages the atoms' charges, and gives any maximum of the density on a bond between two like atoms of a non-metal or metalloid to those atoms.", "The remaining notes are on the crystal's structure and ground state.", "In our tests on oxides of divalent Mn or Ni, the gap in r²SCAN with a U was mostly too narrow, by up to 1.8 eV.", "r²SCAN+U can choose the wrong magnetic order, or give one to a crystal that really has none."], "caution": "The crystal's structure or ground state is in some doubt; see the notes after the results.", "values": {"mean_charges_e": {"Zn": 1.28, "Mn": 1.46, "O": -1.32}, "mean_basin_volumes_Å3": {"Zn": 10.6, "Mn": 11.8, "O": 13.5}}, "structure": {"cell": {"a": 6.547, "b": 5.672, "c": 5.264}, "sites": [["Zn", "2a", 0, 0.1719, 0], ["Zn", "4b", 0.2494, 0.665, 0.0007], ["Mn", "2a", 0, 0.8353, 0.5005], ["O", "2a", 0, 0.1793, 0.6243], ["O", "2a", 0, 0.8371, 0.1067], ["O", "4b", 0.2434, 0.3379, 0.1253]], "relaxed_in": "r²SCAN+U (U = 1.7 eV on Mn)", "starting_structure": "a calculated one from the Alexandria database"}, "ground_state": {"method": "r²SCAN+U", "program": "our DFT code", "energy_above_hull_meV_per_atom": 12, "magnetic_order": "ferromagnetic", "kind_of_order_is_decided_in_this_method": false}, "notes_on_the_results": {"notes": ["The remaining notes are on the crystal's structure and ground state.", "The magnetic order is undecided, since the lowest states are too close to rank with confidence.", "The gap depends on the order: in r²SCAN+U and on the same k-points, another state, with opposed spins and no net moment, has a gap that is 0.39 eV wider."]}, "run_times": {"this_property": ["Our DFT code, r²SCAN+U single point with Bader charges (16 atoms, 240 k-points, spin-polarised): 36 s on 16 vCPUs (AMD EPYC)."]}}